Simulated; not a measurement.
{"formula": "Y2Co3Si", "space_group": "P6_3/mmc", "property": "electric field gradients and quadrupole couplings", "method": {"name": "r²SCAN", "program": "dft", "known_error": "In our tests on 74 crystals, none a known magnet or with a U, 83 quadrupole couplings lay typically 10% from the measured ones, but small ones can be far off, and in four salts with nearly degenerate d orbitals Fe's Mössbauer splittings were mostly 1.6 to 3 times too large."}, "notes": ["The gradients are for atoms at rest. Vzz is the tensor's principal value of largest size. A coupling is the size of eQVzz/h, for the isotope's tabulated quadrupole moment Q (Stone, IAEA, INDC(NDS)-0833, 2021).", "The gradients are those of the magnetic state, whose order, uneven filling of the orbitals or slight distortion can give a site a gradient or an asymmetry that the structure's symmetry forbids. Where it makes a site's atoms differ, the largest is given. An NQR line leaves out the hyperfine field of that order, which would split it.", "The remaining notes are on the crystal's structure and ground state.", "r²SCAN puts the magnetic metals Cr, Fe and Co too low in energy beside many of their compounds, so one that has been made can seem unstable, most of all where that element is among its competing phases.", "r²SCAN can give a metal moments that are too large, or that the real one lacks, and can choose the wrong order."], "caution": "Some of these results are doubtful; see the notes after them.", "values": {"sites": {"Y": {"Vzz_1e21_V_per_m2": -1.45, "asymmetry": 0.0}, "Co": {"Vzz_1e21_V_per_m2": -1.37, "asymmetry": 0.27, "Vzz_axis": "at right angles to c", "isotope": "59Co", "quadrupole_coupling_size_MHz": 13.9, "highest_NQR_line_MHz": 2.96}, "Si": {"Vzz_1e21_V_per_m2": 1.44, "asymmetry": 0.0}}}, "structure": {"cell": {"a": 5.124, "c": 8.433}, "sites": [["Y", "4f", "1/3", "2/3", 0.0675], ["Co", "6h", 0.8283, 0.6566, 0.25], ["Si", "2a", 0, 0, 0]], "relaxed_in": "r²SCAN", "starting_structure": "a calculated one from the Alexandria database"}, "ground_state": {"method": "r²SCAN", "program": "dft", "energy_above_hull_meV_per_atom": 88, "magnetic_order": "ferromagnetic", "kind_of_order_is_decided_in_this_method": false}, "notes_on_the_results": {"notes": ["By Löwdin's projections, Co's d orbitals hold 7.77 electrons, and dxy + dx²−y² − (dxz + dyz)/2 − dz² is −0.13, with z along the axis of Vzz. These counts move charge from anions to cations, so they compare only between sites with like neighbours, and to about 0.03 electron. A positive imbalance makes Vzz more positive, but uneven p orbitals, which aren't counted, often outweigh it.", "At Y and Si, a coarser mesh of k-points may change the gradient by up to a quarter, or by 0.04 × 10²¹ V/m² where it is small.", "The remaining notes are on the crystal's structure and ground state.", "The magnetic order is undecided, since the lowest states are too close to rank with confidence."]}, "run_times": {"this_property": ["r²SCAN single point with electric field gradients, 2 runs (12 atoms, spin-polarised): 21 s (1,176 k-points) and 33 s (600 k-points) on 16 vCPUs.", "r²SCAN single point (12 atoms, 600 k-points, spin-polarised): 37 s on 16 vCPUs (Intel Xeon).", "Together these used 24 vCPU-minutes."]}}